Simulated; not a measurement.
{"formula": "Li3NbO4", "space_group": "I-43m", "property": "infrared spectrum", "method": {"name": "r²SCAN, from the harmonic vibrations at Γ and the Born charges", "program": "dft", "known_error": "In our tests of r²SCAN on 200 measured infrared and Raman lines of 41 crystals, half of the frequencies were within 1.6% and nine in ten within 7%, soft ones worst, but no intensity was compared with a measurement."}, "notes": ["By symmetry, the optical modes are 6A1 + 8E, seen in Raman spectra alone; 13T2, seen in both Raman and infrared spectra; and 2A2 + 10T1, seen in neither.", "The lines are at their harmonic, transverse frequencies. Stability away from Γ wasn't calculated. Only some are described one by one, mostly the strongest. Intensities are areas, averaged over directions and for a mole of the formula as it's written. A relative one has the largest as 100, and is null where symmetry forbids the line. Only the main shares of the kinetic energy are given. A line with no motion named may still stretch bonds.", "The remaining notes are on the crystal's structure and ground state.", "In a wide-gap oxide of Ti, V, Nb, Ta, Mo or W, the gap in r²SCAN is typically 0 to 15% below the measured edge of absorption, by our tests."], "caution": "Some of these results are doubtful; see the notes after them.", "values": {"infrared_active_lines": 13, "strongest_line_cm-1": 258, "its_intensity_km_per_mol": 2037, "total_intensity_km_per_mol": 6347, "highest_polar_longitudinal_frequency_cm-1": 830, "lines": [{"frequency_cm-1": 123, "symmetry": "T1", "relative_intensity": null, "raman_active": false, "kinetic_energy": "Nb 66%, O 21%", "motion": "turns Nb₄O₁₆ groups"}, {"frequency_cm-1": 186, "symmetry": "T2", "relative_intensity": 6, "raman_active": true, "kinetic_energy": "Nb 58%, Li 31%", "motion": "bends Nb₄O₁₆ groups"}, {"frequency_cm-1": 258, "symmetry": "T2", "relative_intensity": 100, "raman_active": true, "kinetic_energy": "Li 53%, O 29%, Nb 19%"}, {"frequency_cm-1": 264, "symmetry": "T2", "relative_intensity": 11, "raman_active": true, "kinetic_energy": "Li 58%, O 24%, Nb 17%"}, {"frequency_cm-1": 311, "symmetry": "T2", "relative_intensity": 40, "raman_active": true, "kinetic_energy": "O 50%, Li 45%"}, {"frequency_cm-1": 318, "symmetry": "T2", "relative_intensity": 10, "raman_active": true, "kinetic_energy": "Li 76%, O 21%"}, {"frequency_cm-1": 337, "symmetry": "T2", "relative_intensity": 28, "raman_active": true, "kinetic_energy": "O 77%, Li 22%", "motion": "bends Nb₄O₁₆ groups"}, {"frequency_cm-1": 431, "symmetry": "T2", "relative_intensity": 22, "raman_active": true, "kinetic_energy": "O 55%, Li 44%"}, {"frequency_cm-1": 674, "symmetry": "T2", "relative_intensity": 86, "raman_active": true, "kinetic_energy": "O 79%, Nb 17%", "motion": "stretches Nb–O antisymmetrically"}, {"frequency_cm-1": 827, "symmetry": "A1", "relative_intensity": null, "raman_active": true, "kinetic_energy": "O 92%", "motion": "stretches Nb–O symmetrically"}], "all_absorbing_lines_cm-1": [186, 258, 264, 311, 311, 318, 337, 379, 431, 487, 569, 674, 774], "their_relative_intensities": [6, 100, 11, 40, 1, 10, 28, 0, 22, 0, 2, 86, 5]}, "structure": {"cell": {"a": 8.397}, "sites": [["Li", "24g", 0.121, 0.121, 0.3938], ["Nb", "8c", 0.3594, 0.3594, 0.3594], ["O", "8c", 0.1134, 0.1134, 0.1134], ["O", "24g", 0.1229, 0.1229, 0.6373]], "relaxed_in": "r²SCAN", "starting_structure": "a measured one from the Crystallography Open Database"}, "ground_state": {"method": "r²SCAN", "program": "dft", "energy_above_hull_meV_per_atom": 0, "magnetic_order": "none"}, "notes_on_the_results": {"notes": ["The second strongest line, at 674 cm⁻¹, is 86% as strong as the strongest, so a small error could make them change places.", "The Born charges, as means over directions and each element's atoms, are 1.17 for Li, 4.88 for Nb and −2.10 for O. A flat surface's strongest phonon polariton, at which the permittivity is −1, lies at 799 cm⁻¹."]}, "run_times": {"this_property": ["r²SCAN DFPT Γ-point phonons, permittivity and Born charges with their ground state (32 atoms, 32 k-points): 5.3 min on 16 vCPUs (Intel Xeon)."]}}